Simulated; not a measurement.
{"film": "amorphous InGaZnO₄ of low density (5.53 g/cm³)", "defect": "one added H", "method": "Plane-wave PAW DFT in VASP 6.6.1, with the potentials In_d, Ga_d_GW, Zn, O and H, at 450 eV, in a periodic amorphous cell of about 72 metal atoms, made self-consistent at the one k-point (¼, ¼, ¼). Each run begins with a rough one in PBEsol, which in a charged cell gives a BRMIX warning, as it starts from neutral atoms. Every run is a single point at a structure that r²SCAN relaxed in our DFT code, in a cell that a learned potential had quenched. A defect's structure is a minimum from a search about one site. It needn't be the lowest there, nor its charge the stable one. The cell has one defect for about 100 O, and a uniform background cancels any charge. Its O are matched to the perfect film's by the least movement, which also names any vacant site, and a distance from the defect is from the nearest of that site and its H. r²SCAN and LAK are meta-GGAs, and HSE06 is a screened hybrid. A quadrupole coupling, as NMR sees it, is C_Q = eQV_zz/h, where V_zz is the largest principal value in size of the electric field gradient at the nucleus, with the atoms at rest and no spin. η is that tensor's asymmetry, from 0 to 1, and near 1 the sign of C_Q means little. Q is 2.85783 for ²H, −25.58 for ¹⁷O, 772 for ¹¹⁵In, 107 for ⁷¹Ga and 122 for ⁶⁷Zn, in mb (Pyykkö, Mol. Phys. 116, 1328, 2018), the last good to 8%. The cores are frozen, so their polarisation is left out. The atoms described are any H, any hydroxyl's O, the nearest metal to any H on metal and, where electrons are trapped, the nearby metal or pair of metals whose spheres gain most s electrons in r²SCAN. Beside an H, those must also match the metals that hold the electrons in our DFT code. If that leaves no O or no metal, the most changed one is added, which is that within 4 Å whose 1s level the defect moves most, up or down. In, Ga and Zn count as bonded to O within 2.65, 2.35 and 2.5 Å, and to H within 2.45, 2.2 and 2.25, and H to O within 1.3.", "film's_making": "The film is modelled by 8 cubic, periodic and stoichiometric cells of 168 atoms, with no surface and no hydrogen of their own. A learned potential cooled each from a melt, at 10 K/ps from 1,900 to 700 K, in a swollen box that it then released, which left it less dense, with wider voids. r²SCAN relaxed the cells to zero pressure, though a cube keeps a shear stress of about 1 GPa, and aged them: it put a vacancy (neutral, and +2) or a proton at each O, or a hydride beside each metal atom, relaxed, undid that and relaxed again, and kept any form that was over 0.04 eV lower with no O–O or metal–metal bond. A wider search can still find lower ones. A sputtered or ALD film isn't made so, and its structure may differ.", "known_errors": "Against PySCF's r²SCAN with all electrons in 11 small molecules, the gradients at In, Ga and Zn were on average 10 to 12% too small with the usual potentials, and 2 to 4% with semicore ones, which free the next s and p shells. With either they were about 4% too small at O, and 3% too large at H. In four cells of amorphous InGaZnO₄, semicore potentials raised In's by 10%, Ga's by 9% and Zn's by 4%. No value here is corrected for that. In five defects' cells with the usual potentials, a cutoff of 600 eV or four k-points moved an element's in r²SCAN by under 1% on average. No larger cell was tried, and no second code has repeated a film.", "lab_check": "Against seven measured couplings of Zn, Ga and O in crystalline oxides and hydroxides, r²SCAN's median miss was 20%, which misses our bar of 15%, LAK's 20% and HSE06's 18%. r²SCAN's were 20 to 26% too small at three Ga, 43% at the one Zn, and up to 17% too large at three O. With semicore potentials, which we tried afterwards, its median miss was 18%. We found none at In or H, or in a film.", "series": "Quadrupole couplings: added H atoms in amorphous InGaZnO₄ of low density (5.53 g/cm³)", "cell": {"name": "cell 4, site 141", "atoms_with_no_defect": "In24 Ga24 Zn24 O96", "side_Å": 13.16, "film's_density_g/cm³": 5.53}, "charge": "+1", "hydrogen_is": "a hydroxyl", "atoms_within_4_Å_of_the_defect_or_described_below,_by_their_numbers_in_this_cell,_xyz_in_Å": "H 168: 0.00 0.00 0.00; O 142: -0.21 -0.92 -0.30; O 89: 0.17 1.61 -0.12; Zn 64: 0.70 1.26 -2.07; O 160: -0.70 -0.34 2.41; In 13: -0.64 -2.19 1.31; In 2: -1.80 -0.86 -1.74; In 11: -1.71 2.03 0.70; Ga 26: 1.68 2.18 0.82; O 143: 2.02 -0.22 -2.10; O 131: -2.83 0.75 -0.73; In 4: 1.69 -2.27 -1.27; O 106: 2.79 -1.49 0.35; O 146: -0.71 0.36 -3.18; O 141: 2.21 1.24 2.31; O 79: -0.04 -2.25 -2.58; Zn 55: 3.54 0.08 -0.69; In 7: 1.08 -0.14 3.46; O 74: 0.08 -3.63 -0.18; O 118: 3.05 1.98 -0.42; O 149: -2.79 -2.16 1.71; O 156: -3.24 1.17 1.89; Zn 51: -2.75 -0.41 2.78", "nuclei": [{"nucleus": "²H of atom 168", "is": "a hydroxyl's H", "neighbours_(and_how_many_O_each_metal_has)": "nearest O at 0.996 and 1.62 Å; its O has In at 2.09 Å (5 O), In at 2.14 Å (6 O), In at 2.52 Å (7 O)", "C_Q_MHz": {"r²SCAN": 0.199, "LAK": 0.196, "HSE06": 0.2}, "η": {"r²SCAN": 0.03, "LAK": 0.03, "HSE06": 0.03}}, {"nucleus": "¹⁷O of atom 142", "is": "a hydroxyl's O", "neighbours_(and_how_many_O_each_metal_has)": "In at 2.09 Å (5 O), In at 2.14 Å (6 O), In at 2.52 Å (7 O); H at 0.996 Å", "from_the_defect_Å": 1.0, "in_the_perfect_film": "In at 2.03 Å (6 O), In at 2.04 Å (5 O), In at 2.19 Å (5 O)", "moved_from_there_Å": 0.45, "in_the_perfect_film_in_r²SCAN": {"C_Q_MHz": -2.83, "η": 0.46}, "C_Q_MHz": {"r²SCAN": -4.06, "LAK": -4.33, "HSE06": -4.09}, "η": {"r²SCAN": 0.86, "LAK": 0.75, "HSE06": 0.89}}, {"nucleus": "¹¹⁵In of atom 11", "is": "the most changed metal within 4 Å", "neighbours": "O at 2.09, 2.12, 2.12, 2.21 and 2.51 Å; nearest metal Ga at 3.13 Å", "from_the_defect_Å": 2.74, "in_the_perfect_film": "O at 2.06, 2.15, 2.19, 2.21 and 2.22 Å; nearest metal In at 3.27 Å", "moved_from_there_Å": 1.03, "in_the_perfect_film_in_r²SCAN": {"C_Q_MHz": -242, "η": 0.47}, "C_Q_MHz": {"r²SCAN": -244, "LAK": -241, "HSE06": -258}, "η": {"r²SCAN": 0.94, "LAK": 0.92, "HSE06": 0.95}}], "other_atoms_within_4_Å": {"columns": "the atom (and its neighbours), its distance from the defect in Å, C_Q in MHz in the perfect film in r²SCAN, the same here in r²SCAN, LAK and HSE06, and η here in r²SCAN", "rows": ["O 89 (InGaZn) 1.62 6.22 4.75 4.42 4.97 0.47", "Zn 64 (4 O) 2.52 -11.0 -9.2 -9.4 -9.5 0.57", "O 160 (In2Zn, was In3) 2.53 3.65 3.87 3.63 4.10 0.73", "In 13 (5 O) 2.63 -381 343 338 361 0.60", "In 2 (6 O) 2.64 -193 93 92 97 0.09", "Ga 26 (4 O) 2.87 18.1 15.2 15.1 15.9 0.65", "O 143 (InGaZn2) 2.92 -3.13 -2.90 -2.84 2.95 0.96", "O 131 (In4) 3.01 2.46 2.17 1.98 2.36 0.57", "In 4 (7 O, was 6 O) 3.11 219 216 215 227 0.66", "O 106 (InGaZn) 3.19 5.36 5.48 5.14 5.69 0.66", "O 146 (In3Zn) 3.28 3.51 3.66 3.48 3.78 0.30", "O 141 (InGaZn) 3.42 4.90 4.81 4.52 4.96 0.28", "O 79 (In4) 3.43 3.45 3.40 3.17 3.57 0.68", "Zn 55 (4 O) 3.61 21.6 20.9 21.2 21.4 0.89", "In 7 (5 O) 3.63 125 -118 -116 -125 0.88", "O 74 (In3Zn) 3.63 -2.46 -2.91 -2.74 -3.07 0.52", "O 118 (Ga2Zn) 3.66 5.59 5.67 5.43 5.81 0.14", "O 149 (In2GaZn) 3.92 -3.33 -3.30 -3.08 -3.43 0.70", "O 156 (In2Zn2) 3.93 -1.58 -1.75 -1.68 -1.87 0.82", "Zn 51 (5 O, was 4 O) 3.93 -19.4 -22.9 -23.3 -23.6 0.34"]}, "run_times": ["r²SCAN ground state, with core levels and field gradients, in VASP, 2 runs (168 to 169 atoms): 605 to 679 s each on 16 vCPUs (AMD EPYC).", "LAK ground state, with core levels and field gradients, in VASP (169 atoms): 966 s on 16 vCPUs (AMD EPYC).", "HSE06 ground state, with core levels and field gradients, in VASP (169 atoms): 2,984 s on 16 vCPUs (AMD EPYC)."]}